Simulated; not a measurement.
{"formula": "Mg5PtAg4", "space_group": "P4/mmm", "property": "electric field gradients and quadrupole couplings", "method": {"name": "r²SCAN", "program": "dft", "known_error": "These runs use's own PAW data, which differ from the ground state's."}, "notes": ["The gradients are for atoms at rest. Vzz is the tensor's principal value of largest size. A coupling is the size of eQVzz/h, for the isotope's tabulated quadrupole moment Q (Stone, IAEA, INDC(NDS)-0833, 2021). A site's number counts its element's sites in the structure's order.", "Spin–orbit coupling is left out, which can move the gradients at and beside Pt. In our tests it moved some heavy elements' by next to nothing, and Bi's in Bi₂Se₃ by over half.", "We haven't compared a gradient at Pt with measurement, so the known error doesn't cover it."], "caution": "Some of these results are doubtful; see the notes after them.", "values": {"sites": {"Mg1": {"Vzz_1e21_V_per_m2": 0.11, "asymmetry": 0.0, "isotope": "25Mg", "quadrupole_coupling_size_MHz": 0.517, "highest_NQR_line_MHz": 0.155}, "Mg2": {"Vzz_1e21_V_per_m2": -0.05, "asymmetry": 0.0, "isotope": "25Mg", "quadrupole_coupling_size_MHz": 0.264, "highest_NQR_line_MHz": 0.079}, "Mg3": {"Vzz_1e21_V_per_m2": 0.25, "asymmetry": 0.0, "isotope": "25Mg", "quadrupole_coupling_size_MHz": 1.19, "highest_NQR_line_MHz": 0.357}, "Pt": {"Vzz_1e21_V_per_m2": 2.16, "asymmetry": 0.0, "Vzz_axis": "along c"}, "Ag1": {"Vzz_1e21_V_per_m2": 1.26, "asymmetry": 0.0}, "Ag2": {"Vzz_1e21_V_per_m2": -0.41, "asymmetry": 0.0}}}, "structure": {"cell": {"a": 3.233, "c": 16.757}, "sites": [["Mg", "1a", 0, 0, 0], ["Mg", "2g", 0, 0, 0.2048], ["Mg", "2g", 0, 0, 0.4109], ["Pt", "1d", 0.5, 0.5, 0.5], ["Ag", "2h", 0.5, 0.5, 0.1019], ["Ag", "2h", 0.5, 0.5, 0.3073]], "relaxed_in": "r²SCAN", "starting_structure": "a calculated one from the Alexandria database"}, "ground_state": {"method": "r²SCAN", "program": "dft", "energy_above_hull_meV_per_atom": 12, "magnetic_order": "none"}, "notes_on_the_results": {"notes": ["At Pt, a coarser mesh of k-points changes the gradient by 6%.", "By Löwdin's projections in the DFT code, Pt's d orbitals hold 9.48 electrons, and dxy + dx²−y² − (dxz + dyz)/2 − dz² is −0.02, with z along the axis of Vzz. These counts move charge from anions to cations, so they compare only between sites with like neighbours, and to about 0.03 electron. A positive imbalance makes Vzz more positive, but uneven p orbitals, which aren't counted, often outweigh it.", "The gradient at Pt is what is left of large parts that cancel.", "At Mg1, Mg2, Mg3, Ag1 and Ag2, a coarser mesh of k-points may change the gradient by up to a quarter, or by 0.04 × 10²¹ V/m² where it is small."]}, "run_times": {"this_property": ["r²SCAN single point with electric field gradients (10 atoms, 2,352 k-points): 50 s on 4 vCPUs (Intel Xeon).", "r²SCAN single point with electric field gradients on a coarser k-mesh as a check (10 atoms, 1,176 k-points): 42 s on 4 vCPUs (Intel Xeon).", "r²SCAN single point (10 atoms, 484 k-points): 20 s on 4 vCPUs (AMD EPYC).", "Together these used 7.5 vCPU-minutes."]}}